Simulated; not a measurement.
{"formula": "Ba2AmS6", "space_group": "P4_2/nmc", "property": "magnetic ordering temperature, exchange couplings and magnons", "method": {"name": "r²SCAN+rVV10 fit to collinear orders' energies, with a classical Monte Carlo", "program": "The DFT code and UppASD 6.0.2", "known_error": "Our tests had too few crystals with such spins to give its error."}, "notes": ["The couplings are from the energies of collinear orders, with the relaxed crystal held. 10 runs were made, in cells of up to 36 atoms. The k-meshes have 30 to 50 points.", "The Curie–Weiss temperature is much rougher than an ordering temperature, and can have the wrong sign where couplings compete.", "With the same couplings, quantum spins S would have mean-field and Curie–Weiss temperatures (S + 1)/S times as large as these classical ones.", "The remaining notes are on the crystal's structure and ground state.", "Nearly all the compounds of Am from which the hull is built are copies of like elements' compounds, so a missing competing phase is likelier than usual.", "A partly filled 5f shell has several states in r²SCAN, and a calculation can end in one that is up to 0.1 eV per atom above the lowest, with another gap and another ranking of the magnetic orders. In our tests against measurement, r²SCAN bound trivalent americium too weakly, by about 0.8 eV for each Am atom, and tetravalent by 0.4. So it can make americium divalent where it really isn't.", "The ground state's moments on americium are the spins alone, without the orbital moments that spin–orbit coupling brings. In trivalent americium, the usual kind, the orbital moment cancels the spin, so americium may really have no moment.", "r²SCAN puts the filled 5f levels of americium too high and the empty ones too low, so the real gap may be much wider than r²SCAN's.", "The ground state's two gaps alone don't show whether spin–orbit coupling has inverted the bands.", "r²SCAN+rVV10 can choose the wrong magnetic order, or give one to a crystal that really has none."], "caution": "Some of these results are doubtful; see the notes after them.", "structure": {"origin_choice": 2, "cell": {"a": 5.423, "c": 15.794}, "sites": [["Ba", "4c", 0.75, 0.25, 0.1183], ["Am", "2a", 0.75, 0.25, 0.75], ["S", "4d", 0.25, 0.25, 0.2311], ["S", "8g", 0.25, 0.5594, 0.4184]], "relaxed_in": "r²SCAN+rVV10", "starting_structure": "a guess, made by putting other elements into another crystal's structure, with its cell estimated from like compounds, by learned potentials and a fit to DFT's volumes"}, "values": {"curie_temperature_K": null}, "ground_state": {"method": "r²SCAN+rVV10", "program": "dft", "energy_above_hull_meV_per_atom": 23, "magnetic_order": "ferromagnetic"}, "notes_on_the_results": {"notes": ["Because of the f moments of Am, none of the figures below is given as a value.", "They are fitted to E = −Σ J e·e over pairs of unit vectors, so a positive J favours parallel spins. There are 3 couplings, out to 8.8 Å, which take in those of longer bonds. The fit misses the energies by 0.05 meV per spin, where those energies span 84 meV per spin. The spins are Am 5.0 μB, by the orders' net moments. Spin–orbit coupling is left out, and the functional describes the f moments of Am badly, so what follows may be far from the truth.", "The chief couplings in meV, each with the first atom's number of such neighbours: Am–Am +20.6 (4 at 5.42 Å), −0.09 (4 at 7.67 Å), +0.32 (8 at 8.78 Å).", "All of one atom's couplings add up to: Am +84.8 meV.", "In the model this order is stable against every small turn, so no spiral, canting or other order lies lower.", "In a classical Monte Carlo (UppASD) it orders at 188 K, against 328 K in mean field. In one direction its order has next to no stiffness, since its layers or chains are hardly coupled or since couplings cancel, and a lone layer or chain of such spins never quite orders. So the Monte Carlo's figure is only an estimate: the temperature at which the order spreads across the finite sample that was simulated, or across one of its layers. Whether and where the real crystal orders would depend on its anisotropy and on quantum fluctuations, which are left out. The Curie–Weiss temperature is +328 K for these classical spins.", "Magnons, by UppASD's linear spin-wave theory without anisotropy: their band is 67 meV wide, and the stiffness D of ħω = Dq² is 123 meV Å², the geometric mean of three principal values that run from 32 to 240. That is an exchange stiffness A of 1.1 pJ/m."]}, "run_times": {"this_property": ["r²SCAN+rVV10 single point, 10 runs (spin-polarised): from 48 s (18 atoms, 50 k-points) to 4.1 min (36 atoms, 30 k-points) on 16 vCPUs (Intel Xeon), summing to 20 min.", "UppASD, classical Heisenberg Monte Carlo temperature scan with the model's ground state and spin waves (2 spins and 16 couplings per cell, supercells of some thousands of spins): 31 s on 16 vCPUs (AMD EPYC).", "Together these used 5.5 vCPU-hours."]}}